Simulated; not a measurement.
{"formula": "GaPO4", "space_group": "P3_121", "property": "relaxed structure and formation energy", "method": {"name": "r²SCAN", "program": "dft", "known_error": "On oxides and halides in our tests, it missed measured formation enthalpies by 0.07 eV per atom and volumes by 1% on average. Its competing phases and elements may have used one too. Put on one zero, their energies agreed within 0.13 meV per atom in nine of ten, but about one magnetic run in fifty ended in another state."}, "notes": ["A learned potential took the relaxation's first steps, and DFT finished it. No distortion of lower symmetry was looked for, except any that an order of spins or orbitals brings, so the crystal may be unstable against one.", "The hull is built from a list of measured and predicted phases of these elements, in the same method. Most of those were relaxed by a learned potential and then loosely by DFT, which in a few left the potential's cell as it was.", "A label such as O1 counts that element's sites, in the structure's order.", "The formation energy is relative to α-Ga, black P (measured enthalpies usually start from red P or else from white P, which lies higher) and O₂ molecules.", "The gap in r²SCAN is typically 20 to 30% too narrow, by our tests."], "values": {"formation_energy_eV_per_atom": -2.312, "energy_above_hull_meV_per_atom": 0, "cohesive_energy_eV_per_atom": 5.24, "band_gap_eV": 5.41, "gap_is_direct": false, "least_direct_gap_eV": 5.51, "density_g_per_cm3": 3.55, "volume_Å3_per_atom": 12.82, "magnetic_order": "none", "dimensions_of_bonding": 3, "is_polar": false, "nearest_neighbours_Å": {"P–O": 1.53, "Ga–O": 1.82}, "neighbours": {"Ga": "4 O (2 at 1.82 and 2 at 1.83 Å) [GaO₄ tetrahedron, angles 105 to 114°]", "P": "4 O at 1.53 Å", "O1": "1 P at 1.53 Å and 1 Ga at 1.82 Å (P–O–Ga 134°)", "O2": "1 P at 1.53 Å and 1 Ga at 1.83 Å (P–O–Ga 134°)"}, "lowest_mixture_of_other_formulas": [{"formula": "GaP3O9", "space_group": "Cc", "share_of_atoms": 0.542, "formation_energy_eV_per_atom": -2.287, "structure_is_from": "the Materials Project"}, {"formula": "Ga3O3(PO4)", "space_group": "R3m", "share_of_atoms": 0.458, "formation_energy_eV_per_atom": -2.212, "structure_is_from": "the Materials Project"}], "energy_above_that_mixture_meV_per_atom": -60}, "measured": ["Measured at 293 K: a = 4.899 Å and c = 11.034 Å (Revue de Chimie Minerale 20, 338, 1983; COD 1518035). The relaxed volume is 0.6% larger. In the measured cell, the relaxed fractional coordinates put every atom within 0.02 Å of its measured place.", "The measured hardness is 7.06 GPa, a Vickers hardness, by indentation, on a single crystal (Hirano and Kim, Journal of Materials Science, 1990).", "The measured static permittivity is 6.6, along c, at 50 kHz and constant stress, at 293 K, by dielectric measurement, on a single crystal (Cochez et al., Journal de Physique IV, 1994).", "The measured static permittivity is 6.2, in the basal plane, at 50 kHz and constant stress, at 293 K, by dielectric measurement, on a single crystal (Cochez et al., Journal de Physique IV, 1994).", "The measured isotropic chemical shift of its Ga atoms is 111.1 ppm, relative to aqueous Ga(NO₃)₃ (quoted by Dawson et al., Chemical Science, 2024).", "The measured isotropic chemical shift of its P atoms is −10.4 ppm, relative to 85% H₃PO₄ (quoted by Broom et al., Dalton Transactions, 2017).", "The measured elastic constants are C₁₁ = 66.6 GPa, C₁₂ = 21.8 GPa, C₁₃ = 24.9 GPa, C₃₃ = 102.1 GPa, C₄₄ = 37.7 GPa and C₆₆ = 22.5 GPa (quoted by Labéguerie et al., Physical Review B, 2010).", "Measured: band gap 7.1 eV.", "Measured: density 3.567 g/cm³ (trigonal).", "Measured: density 3570 kg/m³.", "Measured: formation enthalpy -1413 kJ/mol, or -2.441 eV/atom (trigonal).", "Measured: formation enthalpy -2.441 eV/atom (trigonal).", "Measured: volume 12.60 Å³/atom (173 K, diffraction).", "Measured: volume 12.74 Å³/atom (293 K, diffraction)."], "structure": {"cell": {"a": 4.904, "c": 11.082}, "sites": [["Ga", "3a", 0.4561, 0, "1/3"], ["P", "3b", 0.4559, 0, "5/6"], ["O", "6c", 0.0886, 0.6808, 0.2746], ["O", "6c", 0.1343, 0.7259, 0.7951]], "relaxed_in": "r²SCAN", "before_relaxation": {"source": "a measured one from the Crystallography Open Database", "space_group": "P3_121", "cell": {"a": 4.899, "c": 11.034}, "sites": [["Ga", "3a", 0.4565, 0, "1/3"], ["P", "3b", 0.4558, 0, "5/6"], ["O", "6c", 0.09, 0.6831, 0.2739], ["O", "6c", 0.1373, 0.7286, 0.7944]]}}, "notes_on_the_results": {"notes": ["Through its 4 O, Ga shares corners with 4 P. Through its 4 O, P shares corners with 4 Ga.", "Another structure of this formula, a measured one (COD 2310639) in space group C222_1, lies 8 meV per atom above the crystal.", "The relaxed crystal is itself among the listed phases, one from the Materials Project, and the Materials Project or the COD lists a sample in its space group.", "No moments survive from a start with parallel spins.", "The band gap is indirect, from K to Γ. The least direct gap lies at Γ."]}, "run_times": {"relaxation_and_ground_state": ["r²SCAN single point (18 atoms, 50 k-points, spin-polarised): 3 s on one H100 GPU.", "r²SCAN single point (18 atoms, 243 k-points): 18 s on 4 vCPUs (Intel Xeon 6975P-C).", "r²SCAN relaxation (18 atoms, 50 k-points, 5 steps): 41 s on 4 vCPUs (AMD EPYC 7R43).", "r²SCAN single point with band energies (18 atoms, 50 k-points, bands at 52 k-points): 34 s on 4 vCPUs (Intel Xeon Platinum 8488C).", "r²SCAN single point with band energies (18 atoms, 50 k-points, bands at 15 k-points): 6 s on 16 vCPUs (AMD EPYC).", "Together these used 7.8 vCPU-minutes and 3 s of an H100."]}}